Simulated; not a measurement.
{"film": "amorphous In–Ga oxide (In:Ga = 1:5)", "defect": "one or two trapped holes", "method": "Plane-wave PAW DFT in our DFT code, at the one k-point (¼, ¼, ¼) and at the film's own fixed lattice. r²SCAN found the structures, with the middle of a smooth cutoff at 330 eV in the searches and then at 540 eV. HSE06, DD-PBE0 and HISS are single points at those structures, at 510 eV. DD-PBE0 has 1/ε∞ = 0.298 of exact exchange, by the film's calculated ε∞, and HISS is a double range-separated hybrid. An even number of electrons was relaxed without spin, and then tested for a lower magnetic state in r²SCAN, but not in the hybrids. \"HSE06, relaxed\" is no single point, but has each structure converged again in HSE06. At each charge DFT relaxed starting structures about the site. Where a first round of those gave a form of the wanted sort, with an even number of electrons, a learned potential proposed more. The lowest form of that sort was taken, which needn't be the lowest in the cell. Where hops were searched, it then settled, step by step, into any lower minimum that it reaches with its charge kept, either over less than 0.2 eV or, if that minimum is no hop away, by a way no higher than its lowest hop. The film wasn't annealed about it. No atom comes or goes, and charge 0 is the perfect film. At +2 two O are bonded, as a peroxide. The first starts lay within about 3.5 Å of the chosen O, and were followed wherever they relaxed to. At +1 one hole is trapped, within 4.2 Å of the chosen O, and may lie on other atoms. A single hole counts as trapped if two atoms have at least 0.45 of its spin in r²SCAN, by Hirshfeld's moments. r²SCAN tends to spread a hole, and to distort the film too little about it. It may find none where a hybrid would, and the hybrids' single points may bind one too weakly. That, or a missed form, would make the correlation energy U too low. So a hole was also relaxed in HSE06 directly, with the metals pushed back from one O near the defect, and the spin set there. It began from r²SCAN's lowest minimum, or from the form with no hole, and r²SCAN's starts may include its result. In \"HSE06, relaxed\", levels and comparisons between sites take the lower of the two forms, unless that hole went over 4.2 Å away. Where it's over 0.1 eV the lower, those comparisons leave out the other methods' values that involve this charge, as a film's means always do. They leave out those values in every method where HSE06's hole didn't stay at the defect, and r²SCAN's lies over 0.2 eV above one that spread or went elsewhere. A formation energy has the Fermi level at the same method's conduction edge and has Kumagai and Oba's correction for a charge's images. A level (q/q′) is the Fermi level at which those charges' lowest forms tie. Unless they say otherwise, levels are counted from the same method's conduction edge in the perfect cell, with its atoms at rest, so a positive one is in the band. The valence edge is that cell's highest filled level, and a level under it means that the holes would rather be in the band. Two charges' forms may lie at different places, and what is calculated from both then includes the energy of that move. A site that has no such form, as one that traps nothing, has no value. Two sites that lead to one form count once. Each quantity is over the sites that have it in all the methods shown, if there are at least four, and a method that lacks over a fifth of its sites isn't shown. Any groups are by the metals about the defect's anion, or for a level or a filling about the O that was taken out.", "film's_making": "The film is modelled by 8 cubic, periodic and stoichiometric cells of 180 atoms, with no surface and no hydrogen of their own. A learned potential cooled each from a melt, at 10 K/ps from 1,900 to 700 K, at no pressure. r²SCAN relaxed the cells to zero pressure, though a cube keeps a shear stress of about 1 GPa, and aged them: it put a vacancy (neutral, and +2) or a proton at each O, or a hydride beside each metal atom, relaxed, undid that and relaxed again, and kept any form that was over 0.04 eV lower with no O–O or metal–metal bond. A wider search can still find lower ones. A sputtered or ALD film isn't made so, and its structure may differ.", "known_errors": {"levels": "At 30 sites of ten such defects in three compositions, r²SCAN's search was repeated with up to twice the starts and other random shakes. Of their 55 forms, 51 kept their energy within 0.05 eV. The other four differed by 0.3 to 0.5 eV (20 to 35% of r²SCAN's mean gap), two each way, so a search can miss a lower form. In cells four times as large, relaxed again in r²SCAN at the lower cutoff and with no new search, 55 formation energies moved by 0.13 eV, and 39 levels by 0.12 (root mean squares; both about 9% of that gap). Those of charged added O, of two holes and of two trapped electrons moved by up to 0.5. One lone hole spread further there. At the same structures, 16 r²SCAN levels differed in VASP by 0.04 eV, and 47 formation energies by 0.08 (root mean squares; 3 and 6% of that gap). From each method's conduction edge, 27 two-electron levels of added O, and of N, F or Cl in an O's place, lay on average 0.60 eV higher in r²SCAN than in the RPA with G₀W₀'s edge, and 0.42 higher in HSE06 (20 and 14% of G₀W₀'s gap). DD-PBE0's and HISS's differed from the RPA's by 2 and 4% of it (root mean squares)."}, "lab_check": {"levels": "No energy or level of this defect in an amorphous film was compared with a measurement, so those and their trends with composition are unchecked. We found no sound measured energy of a peroxide of In, Ga or Zn. In crystals, the enthalpies of making Li₂O₂, SrO₂ and BaO₂ from their metals' oxides and O₂ were compared with measured ones, at 298 K and with r²SCAN's harmonic modes. HSE06's were too high by 0.29 eV for each added O (a root mean square; 49% of their size), which misses our bar of 0.2 eV, DD-PBE0's by 49%, HISS's by 41% and r²SCAN's by 27%. HSE06's changes between metals were off by 17% of the measured changes, within our bar of 50%. In crystalline β-Ga₂O₃ a spin resonance is put down to a hole that traps itself on one O, though that is disputed. r²SCAN's search found none there, which is a miss. HSE06's direct relaxation was added after that, and so doesn't count, but traps one, with its level 0.14 eV (3% of the gap) over the valence edge. HSE06's gap of amorphous InGaZnO₄ is 21% under measured ones, and DD-PBE0's and HISS's are 8 to 9% over."}, "density_g/cm³": 5.5, "sites": "8 in 8 cells, each an O that was chosen for having the largest share of its cell's highest filled level in r²SCAN", "of_which_are_in_a_lower_form_of_their_cell,_to_which_the_defect_led,_and_needn't_be_typical": 1, "mean_gap_eV": {"r²SCAN": 1.99, "HSE06": 3.11, "DD-PBE0": 4.3, "HISS": 4.12, "HSE06, relaxed": 3.15}, "sites_with_a_form_from_r²SCAN's_search,_by_charge": {"+2": 8, "+1": 8}, "the level (+2/0) from the conduction edge, in eV": {"sites": 8, "mean": {"r²SCAN": -1.89, "HSE06": -2.11, "DD-PBE0": -2.63, "HISS": -2.6, "HSE06, relaxed": -2.14}, "standard_deviation": {"r²SCAN": 0.16, "HSE06": 0.16, "DD-PBE0": 0.16, "HISS": 0.17, "HSE06, relaxed": 0.16}, "least": {"r²SCAN": -2.12, "HSE06": -2.33, "DD-PBE0": -2.84, "HISS": -2.8, "HSE06, relaxed": -2.36}, "most": {"r²SCAN": -1.65, "HSE06": -1.91, "DD-PBE0": -2.44, "HISS": -2.41, "HSE06, relaxed": -1.93}}, "the level (+2/+1) from the conduction edge, in eV": {"sites": 8, "mean": {"HSE06, relaxed": -1.91}, "standard_deviation": {"HSE06, relaxed": 0.25}, "least": {"HSE06, relaxed": -2.27}, "most": {"HSE06, relaxed": -1.58}}, "the level (+1/0) from the conduction edge, in eV": {"sites": 8, "mean": {"HSE06, relaxed": -2.36}, "standard_deviation": {"HSE06, relaxed": 0.12}, "least": {"HSE06, relaxed": -2.59}, "most": {"HSE06, relaxed": -2.21}}, "the level (+2/0) over the valence edge, in eV": {"sites": 8, "mean": {"r²SCAN": 0.1, "HSE06": 0.99, "DD-PBE0": 1.66, "HISS": 1.51, "HSE06, relaxed": 1.01}, "standard_deviation": {"r²SCAN": 0.12, "HSE06": 0.12, "DD-PBE0": 0.12, "HISS": 0.13, "HSE06, relaxed": 0.12}, "least": {"r²SCAN": -0.08, "HSE06": 0.82, "DD-PBE0": 1.49, "HISS": 1.33, "HSE06, relaxed": 0.85}, "most": {"r²SCAN": 0.26, "HSE06": 1.14, "DD-PBE0": 1.81, "HISS": 1.72, "HSE06, relaxed": 1.15}}, "the level (+2/+1) over the valence edge, in eV": {"sites": 8, "mean": {"HSE06, relaxed": 1.23}, "standard_deviation": {"HSE06, relaxed": 0.22}, "least": {"HSE06, relaxed": 0.96}, "most": {"HSE06, relaxed": 1.53}}, "the level (+1/0) over the valence edge, in eV": {"sites": 8, "mean": {"HSE06, relaxed": 0.78}, "standard_deviation": {"HSE06, relaxed": 0.08}, "least": {"HSE06, relaxed": 0.64}, "most": {"HSE06, relaxed": 0.9}}, "the correlation energy U, which is the second electron's level less the first's, in eV": {"sites": 8, "mean": {"HSE06, relaxed": -0.45}, "standard_deviation": {"HSE06, relaxed": 0.24}, "least": {"HSE06, relaxed": -0.79}, "most": {"HSE06, relaxed": -0.13}}, "the formation energy at charge +2, in eV": {"sites": 8, "mean": {"r²SCAN": 3.78, "HSE06": 4.23, "DD-PBE0": 5.27, "HISS": 5.21, "HSE06, relaxed": 4.28}, "standard_deviation": {"r²SCAN": 0.32, "HSE06": 0.31, "DD-PBE0": 0.31, "HISS": 0.34, "HSE06, relaxed": 0.32}, "least": {"r²SCAN": 3.31, "HSE06": 3.81, "DD-PBE0": 4.89, "HISS": 4.82, "HSE06, relaxed": 3.86}, "most": {"r²SCAN": 4.23, "HSE06": 4.67, "DD-PBE0": 5.68, "HISS": 5.6, "HSE06, relaxed": 4.72}}, "the formation energy at charge +1, in eV": {"sites": 8, "mean": {"HSE06, relaxed": 2.36}, "standard_deviation": {"HSE06, relaxed": 0.12}, "least": {"HSE06, relaxed": 2.21}, "most": {"HSE06, relaxed": 2.59}}}